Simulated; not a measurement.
{"formula": "TlWBr6", "space_group": "C2/c", "property": "band gap", "method": {"name": "HSE06, without phonons or spin–orbit coupling", "program": "dft", "known_error": "In our one test on a magnet of a 4d or 5d metal HSE06's gap was about 2 eV wider than the measured one, and in 44 magnetic insulators of 3d metals it missed by 0.7 eV on average."}, "notes": ["Whether the gap is direct is judged in the zone of the magnetic cell, which is twice as large as the crystal's primitive cell and folds its bands.", "Spin–orbit coupling, which is left out, may narrow this gap.", "In our tests on 202 insulators with thallium, it took 0.15 eV off the gap in the median, and up to 1.0.", "An atomic sphere holds only a third to three quarters of a 4d or 5d ion's spin.", "The remaining notes are on the crystal's structure and ground state.", "The magnetic orders were compared without spin–orbit coupling, which is strong on W, and can change which is lowest.", "r²SCAN+U+rVV10 can choose the wrong magnetic order, or give one to a crystal that really has none."], "caution": "The crystal's structure or ground state is in some doubt; see the notes after the results.", "values": {"band_gap_eV": 1.17, "gap_type": "indirect, but nearly direct", "least_direct_gap_eV": 1.19, "band_gap_with_spin_orbit_eV": null, "sizes_of_the_largest_moments_within_atomic_spheres_μB": {"W": 0.66}}, "structure": {"cell": {"a": 10.19, "b": 8.726, "c": 11.419, "beta": 95.18}, "sites": [["Tl", "4e", 0, 0.507, 0.25], ["W", "4c", 0.25, 0.25, 0], ["Br", "8f", 0.0282, 0.1722, 0.9174], ["Br", "8f", 0.1857, 0.2032, 0.206], ["Br", "8f", 0.1803, 0.4731, 0.5059]], "relaxed_in": "r²SCAN+U+rVV10 (U = 3 eV on W)", "starting_structure": "a calculated one from the Alexandria database"}, "ground_state": {"method": "r²SCAN+U+rVV10", "program": "dft", "energy_above_hull_meV_per_atom": 12, "band_gap_eV": 1.07, "band_gap_with_spin_orbit_eV": 1.04, "magnetic_order": "antiferromagnetic", "kind_of_order_is_decided_in_this_method": false}, "notes_on_the_results": {"notes": ["HSE06 with spin–orbit coupling isn't set up here for magnets. The change that the coupling makes in r²SCAN+U+rVV10 would leave a gap of 1.14 eV, but what it does to this partly filled shell there needn't hold in HSE06.", "The remaining notes are on the crystal's structure and ground state.", "The crystal's relaxation moved far from the starting structure.", "The magnetic order is undecided, since the lowest states are too close to rank with confidence.", "The gap depends on the order: in r²SCAN+U+rVV10 and on the same k-points, another state, with a net moment of 1.0 μB per formula unit, has a gap that is 0.43 eV narrower.", "The gap in r²SCAN+U+rVV10 may be too narrow, but a U on Mo or W can also open a gap in a crystal that is really a metal."]}, "run_times": {"this_property": ["HSE06 single point with band energies, 2 runs (32 atoms, 4 k-points, bands at 5 k-points, spin-polarised): 58 to 62 s each on 32 vCPUs.", "PBEsol+U single point, 2 runs (32 atoms, 4 k-points, spin-polarised): 25 to 30 s each on 4 vCPUs (Intel Xeon).", "PBEsol+U search for the lowest filling of the orbitals (32 atoms, 4 k-points, spin-polarised, light settings): 4.7 min on 4 vCPUs (Intel Xeon).", "Together these used 87 vCPU-minutes."]}}